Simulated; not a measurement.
{"formula": "Li2PtP2", "space_group": "P4/mbm", "property": "relaxed structure and formation energy", "method": {"name": "r²SCAN", "program": "dft", "known_error": "On compounds other than oxides and halides in our tests, it missed measured formation enthalpies by 0.06 eV per atom and volumes by 1.6% on average. Its competing phases and elements may have used any of our builds. Put on one zero, their energies agreed within 0.13 meV per atom in nine of ten, but about one magnetic run in fifty ended in another state."}, "notes": ["A learned potential took the relaxation's first steps, and DFT finished it. No distortion of lower symmetry was looked for, except any that an order of spins or orbitals brings, so the crystal may be unstable against one.", "The values with spin–orbit coupling rest on a further run, with no atom moved. All the others leave it out.", "The hull is built from a list of measured and predicted phases of these elements, in the same method. Most of those were relaxed by a learned potential and then loosely by DFT, which in a few left the potential's cell as it was.", "In our tests the cohesive energies of 22 transition metals missed by 0.4 eV per atom on average, and a compound carries its elements' errors in proportion.", "The states at the Fermi level are averaged over about 0.1 eV.", "The formation energy is relative to bcc Li, fcc Pt and black P (measured enthalpies usually start from red P or else from white P, which lies higher)."], "structure": {"cell": {"a": 5.974, "c": 4.186}, "sites": [["Li", "4g", 0.1771, 0.6771, 0], ["Pt", "2b", 0, 0, 0.5], ["P", "4h", 0.3696, 0.8696, 0.5]], "relaxed_in": "r²SCAN", "before_relaxation": {"source": "a calculated one from the Alexandria database", "space_group": "P4/mbm", "cell": {"a": 6.004, "c": 4.192}, "sites": [["Li", "4g", 0.1761, 0.6761, 0], ["Pt", "2b", 0, 0, 0.5], ["P", "4h", 0.3699, 0.8699, 0.5]]}}, "values": {"formation_energy_eV_per_atom": -0.803, "energy_above_hull_meV_per_atom": 58, "cohesive_energy_eV_per_atom": 3.92, "band_gap_eV": 0.0, "states_at_fermi_level_per_eV_per_atom": 0.25, "unenhanced_sommerfeld_coefficient_mJ_per_K2_per_mol_of_atoms": 0.58, "density_g_per_cm3": 6.02, "volume_Å3_per_atom": 14.94, "magnetic_order": "none", "formation_energy_with_spin_orbit_eV_per_atom": -0.794, "band_gap_with_spin_orbit_eV": 0.0, "states_at_fermi_level_with_spin_orbit_per_eV_per_atom": 0.25, "dimensions_of_bonding": 3, "is_polar": false, "nearest_neighbours_Å": {"P–P": 2.2, "Pt–P": 2.34, "Li–P": 2.65}, "neighbours": {"Li": "6 P (2 at 2.65 and 4 at 2.80 Å), 1 Li at 2.99 Å and 4 Pt at 3.04 Å", "Pt": "4 P at 2.34 Å and 8 Li at 3.04 Å", "P": "1 P at 2.20 Å, 2 Pt at 2.34 Å and 6 Li (2 at 2.65 and 4 at 2.80 Å)"}, "lowest_mixture_of_other_formulas": [{"formula": "PtP2", "space_group": "Pa-3", "share_of_atoms": 0.36, "formation_energy_eV_per_atom": -0.794, "structure_is_from": "the Materials Project"}, {"formula": "Li3P", "space_group": "P6_3/mmc", "share_of_atoms": 0.32, "formation_energy_eV_per_atom": -0.799, "structure_is_from": "the Materials Project"}, {"formula": "Li2PtP", "space_group": "R3m", "share_of_atoms": 0.32, "formation_energy_eV_per_atom": -0.812, "structure_is_from": "Alexandria"}], "energy_above_that_mixture_meV_per_atom": -1}, "notes_on_the_results": {"notes": ["Through its 6 P, Li shares faces with 3 Li, edges with 6 Li and 4 Pt, and corners with 8 Li (Li–P–Li 146°) and 4 Pt. Through its 4 P, Pt shares edges with 8 Li, and corners with 8 Li and 4 Pt (Pt–P–Pt 129°).", "The crystal lies 58 meV per atom above another structure of this formula, one from our own calculations in space group P2_1/c. That structure has a formation energy of −0.861 eV per atom and 15.0 Å³ per atom, and is listed with 10 atoms in its primitive cell. On its own mesh of k-points, that structure's gap is zero in r²SCAN.", "The relaxed crystal is itself among the listed phases, one from Alexandria.", "No lower state came from starting with parallel or opposed spins.", "Its electrons could fill whole bands, but these overlap the next by at least 1.44 eV."]}, "run_times": {"relaxation_and_ground_state": ["The learned potential PET-MAD, first guess at the structure, which DFT may not use (10 atoms): 13 s on 4 vCPUs (AMD EPYC).", "r²SCAN single point, 9 runs: from 6 s (10 atoms, 216 k-points, light settings) to 20 s (20 atoms, 108 k-points, spin-polarised, light settings) on 4 vCPUs (Intel Xeon), summing to 1.8 min.", "r²SCAN single point, 2 runs (20 atoms, spin-polarised, light settings): 7 s (5×5×5 k-mesh) and 9 s (108 k-points) on 16 vCPUs (Intel Xeon).", "r²SCAN relaxation (10 atoms, 250 k-points, 6 steps): 18 s on 4 vCPUs (Intel Xeon).", "r²SCAN relaxation (10 atoms, 588 k-points, 4 steps): 9 s on 16 vCPUs (Intel Xeon).", "r²SCAN single point with band energies (10 atoms, 300 k-points, bands at 163 k-points): 11 s on 16 vCPUs (Intel Xeon).", "r²SCAN single point with density of states (10 atoms, 175 k-points, 1,400-point k-mesh for the density of states): 9 s on 4 vCPUs (Intel Xeon).", "r²SCAN+SOC single point with density of states (10 atoms, 175 k-points, 1,400-point k-mesh for the density of states): 12 s on 16 vCPUs (Intel Xeon).", "Together these used 23 vCPU-minutes."]}}